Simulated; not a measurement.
{"formula": "CuIr2O6", "space_group": "P321", "property": "magnetic ground state among collinear orders", "method": {"name": "r²SCAN+U (U = 3 eV on Cu)", "program": "The DFT code, and the DFT code for spin–orbit coupling, in r²SCAN's locally collinear form", "known_error": "It can choose the wrong order, or give one to a crystal that really has none, and on three antiferromagnets of divalent Cu in our tests, r²SCAN with a U made the strongest coupling 1.3 to 1.9 times the measured one. Its competing phases and elements may have used any of our builds. Put on one zero, their energies agreed within 0.13 meV per atom in nine of ten, but about one magnetic run in fifty ended in another state."}, "notes": ["The moments are spins alone, and a site's is that within a sphere whose radius is about 0.4 of its atom's shortest bond. That holds only a third to three quarters of a 4d or 5d ion's spin.", "A label such as Cu1 counts that element's sites, in the structure's order.", "The values with spin–orbit coupling rest on a further run, with no atom moved and the spins started along c. All the others leave it out.", "The polarisation is averaged over about 0.1 eV.", "The magnetic orders were compared without spin–orbit coupling, which is strong on Ir, and can change which is lowest."], "caution": "Some of these results are doubtful; see the notes after them.", "values": {"magnetic_order": "ferrimagnetic", "kind_of_order_is_decided_in_this_method": false, "net_moment_μB_per_formula_unit": 2.37, "magnetisation_T": 0.3, "site_moments_μB": {"Cu1": 0.82, "Cu2": [0.79, -0.72], "Ir1": 0.35, "Ir2": 0.36, "O1": 0.24, "O2": [0.25, 0.01], "O3": [0.25, 0.04]}, "spin_polarisation_at_fermi_level_percent": 27, "with_spin_orbit": {"sizes_of_spin_moments_μB": {"Cu": 0.83, "Ir": 0.25, "O": {"from": 0.01, "to": 0.22}}, "net_spin_moment_μB_per_formula_unit": 1.78}, "without_it_on_the_same_k_points": {"sizes_of_spin_moments_μB": {"Cu": {"from": 0.77, "to": 0.86}, "Ir": 0.36, "O": {"from": 0.01, "to": 0.25}}, "net_spin_moment_μB_per_formula_unit": 2.41}, "list_of_orders": [{"order": "the ground state's order (spins opposed in half of the Cu2–Ir2 pairs at 2.92 Å, none of the Cu1–Ir1 pairs at 2.97 Å and none of the Ir1–Ir2 pairs at 3.58 Å)", "energy_meV_per_magnetic_atom": -10.0}, {"order": "spins opposed in 1/3 of the Cu2–Ir2 pairs at 2.92 Å, 1/3 of the Cu1–Ir1 pairs at 2.97 Å and 1/3 of the Ir1–Ir2 pairs at 3.58 Å", "energy_meV_per_magnetic_atom": -4.1}, {"order": "parallel spins", "energy_meV_per_magnetic_atom": 0}, {"order": "spins opposed in all of the Cu2–Ir2 pairs at 2.92 Å, 1/3 of the Cu1–Ir1 pairs at 2.97 Å and 1/3 of the Ir1–Ir2 pairs at 3.58 Å", "energy_meV_per_magnetic_atom": 3.1}]}, "structure": {"cell": {"a": 8.596, "c": 4.263}, "sites": [["Cu", "1a", 0, 0, 0], ["Cu", "2d", "1/3", "2/3", 0.4969], ["Ir", "3e", 0.3462, 0, 0], ["Ir", "3f", 0.6798, 0, 0.5], ["O", "6g", 0.1051, 0.2234, 0.2415], ["O", "6g", 0.11, 0.5688, 0.25], ["O", "6g", 0.215, 0.4424, 0.7416]], "relaxed_in": "r²SCAN+U (U = 3 eV on Cu)", "starting_structure": "a calculated one from the Alexandria database"}, "ground_state": {"method": "r²SCAN+U", "program": "The DFT code, and the DFT code for spin–orbit coupling, in r²SCAN's locally collinear form", "energy_above_hull_meV_per_atom": 71}, "notes_on_the_results": {"notes": ["By their coarse meshes of k-points, the list's energies can be several meV off.", "The crystal lies 71 meV per atom above another structure of this formula, one built by analogy with a form of CuSb₂O₆, in space group P4_2/mnm.", "The magnetic order is undecided, since the lowest states are too close to rank with confidence. One of them has opposed spins and no net moment, and the values are for another. Spins are parallel out to 2.98 Å, and opposed in half of the Cu2–Ir1 pairs at 3.52 Å and in half at 3.54 Å. That leaves out the Ir atoms with smaller moments.", "This is the lowest state found from 64 collinear starts. The list's distances and energies, per magnetic atom, are from rougher runs with fewer k-points, on the structure relaxed from parallel spins. With the two compared states relaxed and with the full k-points, this state lies 10.6 meV per magnetic atom below parallel spins. The list leaves out further states, from +0.1 up. The atoms that count as magnetic here are all of the Cu and half of the Ir.", "In its magnetic order, a distortion shifts atoms by up to 0.01 Å, which is averaged out in the structure that is given.", "The electrons with a U may settle in several states, and this is the lowest that a search found in this cell.", "The crystal comes out as a metal with its U, which suits insulators: a U favours moments, and an order of charges or orbitals that would open a gap can be missed.", "That build's U acts on slightly different orbitals, and its runs started from the ground state's moments, but not from its filling of the orbitals. The run with the coupling was started afresh, and also from larger moments. The starts ended within 0.1 meV per atom of each other, and the first is given. Of the runs with and without the coupling, the DFT code warned, as it usually does for a metal with a U, that a state with another order of spins, orbitals or charges may be lower and have a gap.", "With spin–orbit coupling, Ir's spin density can point many ways within each atom, and r²SCAN has no unique form for that. The run with it takes the locally collinear form, which follows the spin's direction at each point. The gap and Ir's spin can depend strongly on that choice, and on the code. The projected form, which is the DFT code's default and takes only the spin along one axis, tends to give narrower gaps, and the multicollinear form wider ones. None is known to be the most accurate.", "The integral of the spin density's size, whatever its direction, is 2.68 μB per formula unit with the coupling and 3.15 without it."]}}